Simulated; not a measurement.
{"formula": "Si3N4", "space_group": "P31c", "property": "point defect", "of": {"defect": "V on Si's site", "site": ["Si", "6c", 0.082, 0.5125, 0]}, "method": {"name": "DD-RSH-CAM supercell at one k-point, with the atoms relaxed from where r²SCAN left them after a search in PBEsol, and corrected for its size, with r²SCAN's changes of energy in a larger supercell of 168 atoms", "program": "Our DFT code for the hybrid's energies, with VASP 6.6.1 for the search and the defect's orbitals, our DFT code for the band gap and the permittivities, and pydefect 0.10.1 for the correction", "known_error": "Only four levels of V to Ni in semiconductors were checked, which were 0.5 eV from measured ones on average and up to 1.2; those tests had no larger supercell and no relaxation in the hybrid. This method failed a later check on 3d metals on a host atom's site, though it would have passed without the cases in Ge. It missed 4 of 13 measured levels, and we allowed at most a fifth. With each missed one put at a band edge, it was off by 27% of the gap on average, and a guess of mid-gap by 28%. That leaves out 32 more, which it hadn't settled or hadn't been run for. Of the 8 in hosts other than Ge it missed 1, and was off by 19%, against that guess's 23%. Those checks against measurement, and any on this hybrid's levels in the notes, took its energies from VASP, and weren't repeated with our DFT code's, which are used here."}, "notes": ["Where V has a partly filled d or f shell, its levels are less sure, since its starting structures and spins come from semilocal functionals, and a hybrid too can misplace such a shell.", "Only the nearest neighbours are listed, so longer bonds may be left out. An element's sites are numbered in the order in which the structure lists them.", "The remaining notes are on the crystal's structure and ground state.", "The gap in r²SCAN is typically 20 to 30% too narrow, by our tests."], "caution": "Some of these results are doubtful; see the notes after them.", "structure": {"cell": {"a": 7.752, "c": 5.62}, "sites": [["Si", "6c", 0.082, 0.5125, 0], ["Si", "6c", 0.0863, 0.8329, 0.2921], ["N", "2a", 0, 0, 0.2927], ["N", "2b", "1/3", "2/3", 0.9444], ["N", "6c", 0.0034, 0.6852, 0.0386], ["N", "6c", 0.0455, 0.3902, 0.2727]], "relaxed_in": "r²SCAN", "starting_structure": "a calculated one from the Materials Project"}, "values": {"host_band_gap_eV": 7.29, "stable_charges": [1, 0, -1, -2], "transition_levels": [{"charges": "+1/0", "above_valence_band_eV": 1.4, "below_conduction_band_eV": 5.9}, {"charges": "0/-1", "above_valence_band_eV": 2.9, "below_conduction_band_eV": 4.39}, {"charges": "-1/-2", "above_valence_band_eV": 6.25, "below_conduction_band_eV": 1.05}], "capture_of_a_carrier": {"charge_before": 0, "captures": "electron", "zero_phonon_line_eV": 4.39, "relaxation_energy_eV": null, "mean_phonon_energy_meV": null, "huang_rhys_factor": null, "classical_barrier_to_nonradiative_capture_eV": null, "emission_peak_if_radiative_eV": null, "emission_width_at_300_K_eV": null}}, "ground_state": {"method": "r²SCAN", "program": "our DFT code", "energy_above_hull_meV_per_atom": 0, "magnetic_order": "none"}, "notes_on_the_results": {"notes": ["Charges from +1 to −3 were calculated, in a supercell of 84 atoms whose images lie 9.6 Å apart. There, at one mean-value k-point, away from Γ, VASP relaxed 73 defect structures with PBEsol, and then, with r²SCAN, the best at each charge that the defect held. A relaxation stops, often at its first step in the second functional, once it is predicted to gain under 4 meV more in the first or 8 meV in the second, and that gain is counted. One that runs out of steps may have up to 50 meV left. The size correction (after Kumagai and Oba) uses a static permittivity of 7.6 to 7.8 by axis. Each of two sites of Si had its own search through the charges. The numbers here are for the site Si1, on which the defect costs least in r²SCAN, to within 0.05 eV, at a charge of 0.", "VASP then relaxed the perfect cell and five of the defect's structures in DD-RSH-CAM, on the same lattice. The perfect cell's atoms moved by up to 0.02 Å, which gained 0.04 eV, and the defect's structures were given the same moves beforehand. The valence-band top is the perfect cell's highest level, moved by r²SCAN's step from its k-point to the true top. The gap of 7.29 eV is DD-RSH-CAM's by our DFT code on r²SCAN's structure, plus the 0.02 eV by which relaxing widened it at the cell's k-point. DD-RSH-CAM's share of exact exchange falls from 100% at short range to 25% at long range, which is the inverse of the crystal's electronic permittivity, and is half way between at 0.3 Å. Our DFT code then relaxed each of VASP's DD-RSH-CAM supercells further, with its own PAW files, starting from VASP's spins, and sought no other spin. The hybrid's structures, energies and forces, the potentials for its size corrections and the perfect cell's moves, gain and levels are all our DFT code's. VASP's runs give only the shapes and heights of the defect's orbitals, which decide whether a state counts, and the atoms' shares of the spin.", "With r²SCAN, VASP also relaxed the states that are stable or nearly so in a larger supercell, of 168 atoms whose images lie 13.4 Å apart, and corrected them likewise. That changed their energies by −0.01 eV at +1, −0.01 eV at 0, −0.03 eV at −1, −0.10 eV at −2 and +0.05 eV at −3. DD-RSH-CAM wasn't run in that cell, and its energies at those charges are given the same changes.", "As the Fermi level rises through the gap, the defect's charge goes from +1 to 0, then −1, then −2. (+1/0) lies 1.40 eV above the valence-band top and 5.90 eV below the conduction-band bottom. (0/−1) lies 2.90 eV above the valence-band top and 4.39 eV below the conduction-band bottom. (−1/−2) lies 6.25 eV above the valence-band top and 1.05 eV below the conduction-band bottom.", "Counting from the valence-band top, the study from r²SCAN's energies, in HSE06's gap of 6.1 eV, has (+1/0) at 1.81 eV; (0/−1) at 3.06 eV; (−1/−2) at 5.74 eV. That puts (+1/0) 4.32 eV, (0/−1) 3.08 eV and (−1/−2) 0.40 eV below HSE06's conduction-band bottom.", "At a charge of +1, it has 4 N at 1.77 to 1.80 Å, where Si had 4 N at 1.74 Å. At a charge of 0, with one unpaired electron and 91% of the atoms' spin on one V, it has 4 N at 1.81 to 1.87 Å, where Si had 4 N at 1.74 Å. At a charge of −1, with two unpaired electrons and 95% of the atoms' spin on one V, it has 4 N at 1.89 to 1.99 Å, where Si had 4 N at 1.74 Å. At a charge of −2, with three unpaired electrons and 97% of the atoms' spin on one V, it has 4 N at 2.00 to 2.08 Å, where Si had 4 N at 1.74 Å.", "At a charge of 0 the defect can capture an electron from the conduction-band bottom, which frees 4.39 eV. The energy that the atoms then give to phonons is too sensitive to the small forces that were left on the initial structure, so it isn't given, and nor is what follows from it. Any error in DD-RSH-CAM's gap passes into these energies. Transitions within V's own d or f shells weren't calculated. This hybrid's light wasn't checked against measurement.", "The levels on the other site are only for information, and are from r²SCAN's energies in the first supercell, counted from HSE06's valence-band top. On Si2 it costs 0.30 eV more in mid-gap, and has (+1/0) at 1.92 eV; (0/−1) at 3.10 eV; (−1/−2) at 5.57 eV; (−2/−3) at 6.13 eV.", "In the study in r²SCAN, the last electron at a charge of −2 is bound hardly more deeply, if at all, than one that traps itself in the perfect crystal, which gains 0.36 eV with its self-interaction avoided. So it may belong or pass to the host, and that charge may not be stable.", "Another form of this crystal is 3 meV per atom lower, so this one may be unstable to a distortion that this supercell can't hold.", "The functionals r²SCAN, HSE06 and DD-RSH-CAM agree that this defect can turn positive (a donor level) or negative (an acceptor level), and that it is stable at a charge of +1, 0, −1 and −2. A level counts here however deep it is, and needn't dope the crystal. Of the levels that can be compared, (+1/0) differs most: r²SCAN, HSE06 and DD-RSH-CAM put it 30%, 21% and 19% of the way up their gaps, and differ by 11% of the gap. These results aren't independent: each hybrid starts from r²SCAN's structures and spins and tries no other charge, and r²SCAN takes HSE06's band edges."]}, "run_times": {"this_property": ["Our DFT code, r²SCAN DFPT permittivity and Born charges with their ground state (28 atoms, 36 k-points, further k-points of its own for the field's response): 18 s on 16 vCPUs (AMD EPYC).", "Our DFT code, RPA@r²SCAN dielectric matrix at one q-point with its ground state (28 atoms, 2 k-points, 1,220 empty bands, 150 eV screening cutoff): 26 s on 16 vCPUs (AMD EPYC).", "Our DFT code, DD-RSH-CAM single point (28 atoms, 24 k-points): 44 s on 16 vCPUs (AMD EPYC).", "Our DFT code, DD-RSH-CAM's screened stand-in single point with band energies (28 atoms, 24 k-points, bands at 1 k-point): 56 s on 16 vCPUs (AMD EPYC).", "Our DFT code, r²SCAN single point (28 atoms, 36 k-points): 8 s on 4 vCPUs (AMD EPYC).", "Our DFT code, HSE06 single point with band energies (28 atoms, 24 k-points, bands at 1 k-point): 51 s on 16 vCPUs (AMD EPYC).", "Our DFT code, r²SCAN single point with band energies (28 atoms, 80 k-points, bands at 4 k-points): 10 s on 4 vCPUs (AMD EPYC).", "Our DFT code, r²SCAN DFPT Γ-point phonons, permittivity and Born charges with their ground state (28 atoms, 36 k-points, further k-points of its own for the field's response): 52 s on 16 vCPUs (AMD EPYC).", "pydefect, finite-size charge corrections, 91 runs: 2 to 4 s each on 4 vCPUs, summing to 3.3 min.", "Our DFT code, DD-RSH-CAM single point of a supercell, 2 runs (84 atoms, 1 k-point): 3.5 min and 10 min (spin-polarised) on 4 vCPUs (Intel Xeon).", "Our DFT code, DD-RSH-CAM further relaxation of a supercell's atoms, 6 runs (84 atoms, 1 k-point): from 8.4 min (2 steps) to 2.0 h (spin-polarised, 4 steps) on 4 vCPUs (Intel Xeon), summing to 4.1 h.", "Its runs, timed or not, include those on the perfect crystal, and the semilocal search for the defect's structures."]}}